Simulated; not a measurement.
{"formula": "Cu3VSe4", "space_group": "P-43m", "property": "Seebeck coefficient against doping and temperature", "of": {"carriers": "holes"}, "method": {"name": "Boltzmann equation at a constant relaxation time, on HSE06's bands with spin–orbit coupling, as our own script fitted them to its levels and r²SCAN's", "program": "The DFT code and BoltzTraP2 26.3.1", "known_error": "In our tests on 16 doped crystals with gaps under 1 eV in r²SCAN, it missed 66 measured coefficients by 20 μV/K in the median, and nine in ten by under 70."}, "notes": ["BoltzTraP2 interpolated the bands from 87 k-points that symmetry leaves distinct, and misses further points near the edges by about 2 meV.", "Each mass is that of one parabolic band with as many holes and the same conductivity or Seebeck coefficient.", "While one sign of carrier conducts, the coefficient depends on how the relaxation time changes with energy, and not on its length. The second set of values has scattering in proportion to the density of states, which in doped crystals missed measurements by more, nearly always falling short, and sometimes had the wrong sign.", "Doping only moves the Fermi level in the static crystal's bands, which is crude at 10²¹ per cm³. Phonon drag and polarons are left out, and whether the crystal can be so doped or so heated isn't calculated.", "The remaining notes are on the crystal's structure and ground state.", "r²SCAN puts Cu's and Ag's filled d levels too high, so such a compound's gap is typically 0.6 to 1.1 eV too narrow, and can close."], "caution": "Some of these results are doubtful; see the notes after them.", "values": {"net_doping_per_cm3": [1e+18, 1e+19, 1e+20, 1e+21], "seebeck_coefficient_microvolt_per_K": {"300 K": [525, 330, 160, 62], "600 K": [646, 448, 260, 106], "900 K": [707, 509, 315, 138]}, "seebeck_coefficient_with_scattering_by_density_of_states_microvolt_per_K": {"300 K": [450, 256, 92, 29], "600 K": [557, 360, 175, 58], "900 K": [624, 426, 235, 83]}, "conductivity_over_relaxation_time_1e18_per_ohm_m_s": {"300 K": [0.041, 0.41, 3.9, 34], "600 K": [0.037, 0.37, 3.6, 32], "900 K": [0.033, 0.33, 3.3, 29]}, "undoped_seebeck_coefficient_microvolt_per_K": {"900 K": 677}, "undoped_seebeck_coefficient_with_scattering_by_density_of_states_microvolt_per_K": {"900 K": 921}, "undoped_conductivity_over_relaxation_time_1e18_per_ohm_m_s": {"900 K": 0.00049}, "undoped_carriers_of_each_sign_per_cm3": {"900 K": 1.2e+16}, "fermi_level_below_the_valence_band_top_eV": {"300 K": [-0.09, -0.03, 0.05, 0.21], "600 K": [-0.24, -0.12, 0.01, 0.2], "900 K": [-0.43, -0.25, -0.06, 0.17]}, "conductivity_mass_in_electron_masses": {"300 K": [0.69, 0.69, 0.72, 0.83], "600 K": [0.76, 0.76, 0.78, 0.88], "900 K": [0.84, 0.84, 0.86, 0.96]}, "seebeck_mass_in_electron_masses": {"300 K": [1.3, 1.3, 1.4, 2.1], "600 K": [1.6, 1.6, 1.7, 1.9], "900 K": [1.7, 1.8, 1.8, 1.8]}, "highest_power_factor_over_relaxation_time_1e10_W_per_m_K2_s": {"300 K": 14, "600 K": 38, "900 K": 57}, "doping_at_that_power_factor_per_cm3": {"300 K": 7e+20, "600 K": 7e+20, "900 K": 7e+20}, "seebeck_coefficient_at_that_power_factor_microvolt_per_K": {"300 K": 74, "600 K": 131, "900 K": 160}, "with_a_coefficient_of_at_least_100_microvolt_per_K": {"highest_power_factor_over_relaxation_time_1e10_W_per_m_K2_s": {"300 K": 13}, "doping_at_that_power_factor_per_cm3": {"300 K": 3e+20}, "seebeck_coefficient_at_that_power_factor_microvolt_per_K": {"300 K": 100}}, "gap_of_these_bands_eV": 1.69}, "structure": {"cell": {"a": 5.582}, "sites": [["Cu", "3c", 0, 0.5, 0.5], ["V", "1b", 0.5, 0.5, 0.5], ["Se", "4e", 0.2573, 0.2573, 0.2573]], "relaxed_in": "r²SCAN", "starting_structure": "a calculated one from the Materials Project"}, "ground_state": {"method": "r²SCAN", "program": "dft", "energy_above_hull_meV_per_atom": 0, "magnetic_order": "none"}, "notes_on_the_results": {"notes": ["The bands are r²SCAN's, corrected by a fit to HSE06's own levels at 46 k-points. Near the edges the fit misses a point that is left out of it by about 20 meV, on average.", "The bands have a gap of 1.69 eV, against a gap of 0.97 eV in r²SCAN with spin–orbit coupling.", "Within 0.3 eV of their top, the valence bands have maxima at R (one valley, shared by 2 bands) and at R (one valley, 0.11 eV lower). Near the conduction band's bottom the fit misses one of HSE06's own levels by 76 meV. Valleys with a barrier of under 15 meV between them count as one.", "The undoped values hang on the gap, and the coefficient above all on the assumption that electrons and holes have the same relaxation time. At 900 K they hold only for a perfect crystal, since a real one's defects can outnumber so few carriers. At 900 K the coefficient can be tens of μV/K off, since the sums count no state over 18 kT from the Fermi level. At 300 and 600 K the gap is too wide for the sums to give them.", "The highest power factor is sought among the dopings of 10¹⁷ to 10²¹ per cm³ that give the coefficient the carriers' own sign, and leave the Fermi level within 0.5 eV of the gap. At 300 K its coefficient is under 100 μV/K in size, so the carriers' own conduction of heat would leave a poor thermoelectric."]}, "run_times": {"this_property": ["r²SCAN+SOC single point with band energies, 2 runs (8 atoms, 108 k-points): 18 s (bands at 19 k-points) and 32 s (bands at 81 k-points) on 16 vCPUs (AMD EPYC).", "r²SCAN+SOC single point with band energies, 4 runs (8 atoms, 108 k-points): from 24 s (bands at 4 k-points) to 43 s (bands at 17 k-points) on 4 vCPUs (AMD EPYC), summing to 2.0 min.", "Gaussian-process model of a hybrid's correction to the bands, 4 runs: 1 to 2 s each on 4 vCPUs (Intel Xeon), summing to 7 s.", "HSE06+SOC single point with band energies, 3 runs (8 atoms, 3×3×3 k-mesh, light settings): from 2.6 min to 3.8 min (both of those: bands at 12 k-points) on 16 vCPUs (AMD EPYC), summing to 10 min.", "BoltzTraP2, band interpolation and Boltzmann transport (8 atoms, 16 bands, 87 irreducible k-points): 7 s on 4 vCPUs (Intel Xeon).", "BoltzTraP2, band interpolation and search for valleys (8 atoms, 16 bands, 87 irreducible k-points): 2 s on 4 vCPUs (Intel Xeon).", "Together these used 3.1 vCPU-hours."]}}